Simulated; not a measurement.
{"formula": "MgZr4Co5", "space_group": "P4/mmm", "property": "electric field gradients and quadrupole couplings", "method": {"name": "r²SCAN", "program": "dft", "known_error": "In our tests on 74 crystals, none a known magnet or with a U, 83 quadrupole couplings lay typically 10% from the measured ones, but small ones can be far off, and in four salts with nearly degenerate d orbitals Fe's Mössbauer splittings were mostly 1.6 to 3 times too large."}, "notes": ["The gradients are for atoms at rest. Vzz is the tensor's principal value of largest size. A coupling is the size of eQVzz/h, for the isotope's tabulated quadrupole moment Q (Stone, IAEA, INDC(NDS)-0833, 2021). A site's number counts its element's sites in the structure's order.", "The remaining notes are on the crystal's structure and ground state.", "r²SCAN puts the magnetic metals Cr, Fe and Co too low in energy beside many of their compounds, so one that has been made can seem unstable, most of all where that element is among its competing phases.", "r²SCAN can give a metal moments that are too large, or that the real one lacks, and can choose the wrong order."], "caution": "Some of these results are doubtful; see the notes after them.", "structure": {"cell": {"a": 3.199, "c": 15.77}, "sites": [["Mg", "1a", 0, 0, 0], ["Zr", "2g", 0, 0, 0.1928], ["Zr", "2g", 0, 0, 0.3979], ["Co", "1d", 0.5, 0.5, 0.5], ["Co", "2h", 0.5, 0.5, 0.1018], ["Co", "2h", 0.5, 0.5, 0.2962]], "relaxed_in": "r²SCAN", "starting_structure": "a calculated one from the Alexandria database"}, "values": {"sites": {"Mg": {"Vzz_1e21_V_per_m2": -0.48, "asymmetry": 0.0, "isotope": "25Mg", "quadrupole_coupling_size_MHz": 2.29, "highest_NQR_line_MHz": 0.688}, "Zr1": {"Vzz_1e21_V_per_m2": 3.03, "asymmetry": 0.0, "isotope": "91Zr", "quadrupole_coupling_size_MHz": 12.9, "highest_NQR_line_MHz": 3.87}, "Zr2": {"Vzz_1e21_V_per_m2": 0.29, "asymmetry": 0.0, "isotope": "91Zr", "quadrupole_coupling_size_MHz": 1.23, "highest_NQR_line_MHz": 0.368}, "Co1": {"Vzz_1e21_V_per_m2": 0.3, "asymmetry": 0.0, "Vzz_axis": "along c", "isotope": "59Co", "quadrupole_coupling_size_MHz": 3.08, "highest_NQR_line_MHz": 0.659}, "Co2": {"Vzz_1e21_V_per_m2": -1.37, "asymmetry": 0.0, "Vzz_axis": "along c", "isotope": "59Co", "quadrupole_coupling_size_MHz": 13.9, "highest_NQR_line_MHz": 2.98}, "Co3": {"Vzz_1e21_V_per_m2": -1.31, "asymmetry": 0.0, "Vzz_axis": "along c (towards a neighbouring Co)", "isotope": "59Co", "quadrupole_coupling_size_MHz": 13.3, "highest_NQR_line_MHz": 2.85}}}, "ground_state": {"method": "r²SCAN", "program": "dft", "energy_above_hull_meV_per_atom": 36, "magnetic_order": "ferrimagnetic", "kind_of_order_is_decided_in_this_method": false}, "notes_on_the_results": {"notes": ["By Löwdin's projections, Co1's d orbitals hold 7.77 electrons, and dxy + dx²−y² − (dxz + dyz)/2 − dz² is −0.01, with z along the axis of Vzz; Co2's d orbitals hold 7.91 electrons, and dxy + dx²−y² − (dxz + dyz)/2 − dz² is −0.01, with z along the axis of Vzz; Co3's d orbitals hold 7.77 electrons, and dxy + dx²−y² − (dxz + dyz)/2 − dz² is 0.00, with z along the axis of Vzz. These counts move charge from anions to cations, so they compare only between sites with like neighbours, and to about 0.03 electron. A positive imbalance makes Vzz more positive, but uneven p orbitals, which aren't counted, often outweigh it.", "At Mg, Zr1 and Zr2, a coarser mesh of k-points may change the gradient by up to a quarter, or by 0.04 × 10²¹ V/m² where it is small.", "The gradients are those of the magnetic state, whose order, uneven filling of the orbitals or slight distortion can give a site a gradient or an asymmetry that the structure's symmetry forbids. Where it makes a site's atoms differ, the largest is given. Vzz runs from −1.37 to +0.48 at Co2, from −1.31 to +0.08 at Co3, from +1.35 to +3.03 at Zr1 and from −0.14 to +0.29 at Zr2. An NQR line leaves out the hyperfine field of that order, which would split it.", "The remaining notes are on the crystal's structure and ground state.", "The magnetic order is undecided, since the lowest states are too close to rank with confidence.", "In its magnetic order, a distortion shifts atoms by up to 0.01 Å, which is averaged out in the structure that is given."]}, "run_times": {"this_property": ["r²SCAN single point with electric field gradients, 2 runs (10 atoms, spin-polarised): 60 s (1,176 k-points) and 1.8 min (2,592 k-points) on 16 vCPUs (AMD EPYC).", "r²SCAN single point (10 atoms, 512 k-points, spin-polarised): 2.5 min on 4 vCPUs (AMD EPYC).", "Together these used 55 vCPU-minutes."]}}